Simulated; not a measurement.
{"formula": "Bi2(SeO3)2(SeO4)", "space_group": "C2/c", "property": "point defect", "of": {"defect": "C on O's site", "site": ["O", "8f", 0.0196, 0.2282, 0.9318]}, "method": {"name": "HSE06 supercell at one k-point, with the atoms held where r²SCAN left them after a search in PBEsol, and corrected for its size", "program": "VASP 6.6.1, with our DFT code for the band gap and the permittivities, and pydefect 0.10.1 for the correction", "known_error": "Only two deep acceptors' levels were checked, which were 0.06 and 0.13 eV deeper than measured."}, "notes": ["Only the nearest neighbours are listed, so longer bonds may be left out.", "In such a compound of Bi, HSE06's gap may be too wide as well as too narrow, and the levels' depths err with it.", "The remaining notes are on the crystal's structure and ground state.", "With spin–orbit coupling a gap in r²SCAN is usually too narrow, so it needn't be nearer the real one than the gap without."], "caution": "Some of these results are doubtful; see the notes after them.", "structure": {"cell": {"a": 15.994, "b": 7.568, "c": 8.089, "beta": 112.99}, "sites": [["Bi", "8f", 0.18, 0.1536, 0.1505], ["Se", "4e", 0, 0.8911, 0.25], ["Se", "8f", 0.1261, 0.4271, 0.4675], ["O", "8f", 0.0196, 0.2282, 0.9318], ["O", "8f", 0.0927, 0.0121, 0.305], ["O", "8f", 0.1294, 0.3747, 0.2654], ["O", "8f", 0.1914, 0.2711, 0.6112], ["O", "8f", 0.2053, 0.3995, 0.0185]], "relaxed_in": "r²SCAN", "starting_structure": "a measured one from the Crystallography Open Database"}, "values": {"host_band_gap_eV": 4.99, "stable_charges": null, "transition_levels": [{"charges": "+2/0", "above_valence_band_eV": 2.65, "below_conduction_band_eV": 2.34}, {"charges": "0/-2", "above_valence_band_eV": null, "below_conduction_band_eV": null}]}, "ground_state": {"method": "r²SCAN", "program": "our DFT code", "energy_above_hull_meV_per_atom": 0, "magnetic_order": "none"}, "notes_on_the_results": {"notes": ["Charges from +2 to −2 were calculated, in a supercell of 90 atoms whose images lie 9.7 Å apart. There, at one mean-value k-point, away from Γ, VASP relaxed 16 defect structures with PBEsol, and then, with r²SCAN, the best at each charge that the defect held. A relaxation stops, often at its first step in the second functional, once it is predicted to gain under 4 meV more in the first or 8 meV in the second, and that gain is counted. One that runs out of steps may have up to 50 meV left. The size correction (after Kumagai and Oba) uses a static permittivity of 12 to 22 by axis. Of three sites it is on the one that is lowest at a charge of −2, by 0.22 and 0.48 eV in PBEsol. Its other charges were started only there, and on another site its levels may differ. Of the five sites that O has, only three were calculated.", "VASP then ran HSE06 on five of the defect's structures and on the perfect cell, with the atoms held. Those are the states that were stable in r²SCAN or might become so, and the hybrid hasn't tested any other charge. The valence-band top is the perfect cell's highest level, moved by r²SCAN's step from its k-point to the true top, and the gap of 5.0 eV is HSE06's by our DFT code. These values leave out spin–orbit coupling, which narrows the ground state's gap by 0.41 eV.", "The study in r²SCAN has these doubts. At a charge of −2, but for the move of the conduction-band bottom to HSE06's, electrons are bound hardly more deeply than in the perfect crystal, if at all, and may lie on the host. So that charge isn't counted. Whether a charge more negative than 0 is stable isn't known, since that turns on an energy that this method can't give. The hybrid ran only on its structures, so a level beside a charge of −2 isn't settled here either.", "As the Fermi level rises through the gap, the defect's charge seems to go from +2 to 0, then −2. (+2/0) lies 2.65 eV above the valence-band top and 2.34 eV below the conduction-band bottom. It takes more than one electron at once (negative U), and there the charge +1 lies 0.31 eV higher. (0/−2) isn't settled, and came out 3.13 eV above the valence-band top and 1.86 eV below the conduction-band bottom. It takes more than one electron at once (negative U), and there the charge −1 lies 0.41 eV higher.", "Counting from the valence-band top, the study from r²SCAN's energies, in the same gap, has (+2/0) at 2.58 eV; (0/−2) at 3.03 eV. Not all of that study's levels are settled.", "At a charge of −2, it has 1 O at 1.23 Å, where O had 1 Se at 1.65 Å, and lies 1.7 Å off the site, and one Se atom has moved 1.3 Å off its site. At a charge of 0, it has 1 O at 1.18 Å, where O had 1 Se at 1.65 Å, and lies 1.7 Å off the site, and one Se atom has moved 1.2 Å off its site. At a charge of +2, it has 1 O at 1.14 Å, where O had 1 Se at 1.65 Å, and lies 1.7 Å off the site, and one Se atom has moved 1.1 Å away from the defect's site.", "At a charge of −1, HSE06 leaves a force of 1.1 eV/Å, net of any in the perfect cell, on an atom of a localised state that misses being stable by 0.41 eV, so that state might gain up to some tenths of an eV by relaxing.", "The remaining notes are on the crystal's structure and ground state.", "The ground state's band edges weren't searched for again with spin–orbit coupling, so its gap with that may be too wide.", "Without spin–orbit coupling, a wide gap in r²SCAN of an oxide of Bi is typically within about 10% of the measured edge of absorption."]}, "run_times": {"this_property": ["Our DFT code, r²SCAN single point (30 atoms, 3×3×3 k-mesh): 13 s on 4 vCPUs (AMD EPYC 9R45).", "Our DFT code, HSE06 single point with band energies (30 atoms, 16 k-points, bands at 3 k-points): 1.7 min on 16 vCPUs (AMD EPYC).", "Our DFT code, r²SCAN single point with band energies (30 atoms, 48 k-points, bands at 4 k-points): 16 s on 4 vCPUs (AMD EPYC 9R45).", "Our DFT code, r²SCAN DFPT Γ-point phonons, permittivity and Born charges with their ground state (30 atoms, 3×3×3 k-mesh, 3×3×3 k-mesh for the density and further k-points of its own for the field's response): 75 s on 16 vCPUs (AMD EPYC).", "pydefect, finite-size charge corrections, 21 runs: 2 to 3 s each on 4 vCPUs, summing to 53 s.", "Its runs, timed or not, include those on the perfect crystal, and the semilocal search for the defect's structures."]}}